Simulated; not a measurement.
{"material": "P6₃/mmc Co(0001) on Fm-3m Co₂MnSn(111)", "family": "joints between two conductors", "design": {"substrate": "Co2MnSn", "film": "Co", "fit": 1}, "method": "One abrupt interface between two stoichiometric slabs in vacuum, at 0 K, with the film strained to the substrate. Indices are on the axes of each space group's standard setting. Each crystal was relaxed beforehand in r²SCAN+rVV10 in VASP. The learned potential PET-MAD ranked its faces and endings, and with D3 chose the arrangement, and but for magnetic metals and some other magnets set the film's thinning and inner displacements and each slab's far face, which DFT holds as they are. r²SCAN+rVV10 in our DFT code (PAW, 480 eV, dipole correction) relaxed up to 6 Å on each side of the interface, and the same atoms of each slab alone, for up to three pairs of endings. The values are those of the pair with the highest work of separation less the cost of its two cuts, which is the potential's less what the bare slabs gain in DFT.", "check_against_measurements": {"summary": "The works were compared with published values for 30 pairs. The 6 pairs of solid elements, whose values rest on estimated surface energies, were 0.27 J/m² off (root mean square), but the 24 of a metal on a carbide, nitride or boride, mostly measured as liquid drops and then raised by 28% (the median by which the solid metals' calculated surface energies exceed their liquids' measured surface tensions), were 1.3 J/m² too high on average, and their differences hardly beat predicting none (1.15 against 1.26 J/m²). The work functions of 41 faces, nearly all of elements, were 0.31 eV off, and 0.11 eV too low on average. Works between other compounds, and the distance, are unchecked. About a fifth of the library was added after this comparison: most of its magnets, ordered alloys and semimetals, every crystal of over 24 atoms, and those with Pr, Nd or a noble gas.", "properties": {"work of separation": {"bar": "missed, with an error in a change of 1.18 J/m², against a bar of 0.45 and 1.44 for predicting no change", "least_change_taken_as_resolved": "1.45 J/m²"}, "contact potential": {"bar": "missed, with an error in a change of 0.41 eV, against a bar of 0.30 and 0.82 for predicting no change", "least_change_taken_as_resolved": "0.45 eV"}}}, "warnings": ["r²SCAN often makes a magnetic metal's moments too large, as it may Co₂MnSn's.", "Only one relative direction of the two magnets' spins was tried, with their net moments parallel.", "Nothing tests how far the two crystals would react in time, or whether this interface could be grown. Other faces, endings or oxygen contents can give very different values."], "substrate": {"formula": "Co2MnSn", "space_group": "Fm-3m", "lattice_lengths_A": [5.935, 5.935, 5.935], "face": "(111)", "cells_in_the_ending": 1, "outer_planes_before_relaxing": "Co, Mn at 0.9 Å, Co at 1.7 Å, Sn at 2.6 Å", "on_the_relaxed_bare_face": "each element's outermost atom lies at a depth of 0.0 Å for Co, 0.8 Å for Mn and 2.5 Å for Sn", "bare_work_function_eV": 4.15}, "film": {"formula": "Co", "space_group": "P6_3/mmc", "lattice_lengths_A": [2.466, 2.466, 4.003], "face": "(0001)", "cells_in_the_ending": 1, "outer_planes_before_relaxing": "Co, Co at 2.0 Å", "note": "The lattice lengths are the unstrained crystal's, and the bare levels the strained film's.", "bare_work_function_eV": 5.18}, "fit": "3 cells of Co(0001) on 1 of Co₂MnSn(111), with [01-10] along [10-1], in 15.3 Å² and 34 atoms; the film is strained by −1.8% and −1.8% in the plane and +1.9% along its normal", "values": {"work_of_separation_J_per_m2": 4.34, "shortest_distance_across_A": 2.26, "contact_potential_eV": 1.03}, "standard_errors": {}, "definitions": {"work_of_separation_J_per_m2": "The energy to part the interface into two relaxed slabs, with the film still strained.", "shortest_distance_across_A": "The shortest distance between an atom of the substrate and one of the film.", "contact_potential_eV": "The film's work function less the substrate's, on the bare faces that join."}, "search": ["the learned potential PET-MAD, with D3's dispersion, relaxed 32 placings of 2 pairs of endings, and has a work of separation of 4.50 J/m² for this one", "Co₂MnSn ends, before relaxing and in one cell of its face, in Co, Mn at 0.9 Å, Co at 1.7 Å, Sn at 2.6 Å", "Co ends, before relaxing and in one cell of its face, in Co, Co at 2.0 Å", "the potential has no spin, and was given Ni in place of Co and Cr in place of Mn", "in the search, magnetic Co₂MnSn kept its bulk's structure throughout", "in the search, ferromagnetic Co kept its bulk's structure throughout"], "other_endings": ["in the same DFT with Co₂MnSn ending in Sn, Co at 0.9 Å, Mn at 1.7 Å, Co at 2.6 Å, which ranks 1.92 J/m² behind: contact potential +0.43 eV and work of separation 2.51 J/m², with a bare work function of 4.75 eV for Co₂MnSn and Co–Sn nearest across (its joined cell's furthest atom, of Co, moved 0.12 Å)"], "bonding": "shortest distance across 2.26 Å (Co–Co, the film's atom first); contacts within 1.17 times their covalent radii and 0.7 Å of both atoms' shortest: Co–Co 19.7 per nm² at 2.26 Å, Co–Mn 19.7 per nm² at 2.76 Å", "magnetism": ["bulk Co₂MnSn is ferromagnetic, with 1.0 µB on Co and 3.4 µB on Mn and 5.2 µB for each formula unit, which came lowest from 10 collinear starts in VASP's r²SCAN before it was relaxed, by 96 meV for each magnetic atom; longer and non-collinear orders weren't tried, and the real crystal's may differ", "in our DFT code's spheres, which differ from VASP's, its magnetic atoms nearest the interface have 3.4 µB on Mn and 1.8 µB on Co, against 3.5 µB on Mn and 1.8 µB on Co at the bare face; inside the slab they have 3.4 µB on Mn and 1.0 µB on Co", "with spins started as in the bulk, the joined cell has 54.7 µB, and its parts 54.1"], "moments_of_the_structures_atoms_bohr_magnetons": [-0.08, 1.23, 3.45, 1.14, -0.06, 1.07, 3.4, 1.04, -0.05, 1.15, 3.45, 1.23, -0.05, 1.61, 3.43, 1.81, 1.97, 1.9, 1.88, 1.88, 1.91, 1.94, 1.97, 1.9, 1.88, 1.88, 1.91, 1.94, 1.97, 1.9, 1.88, 1.88, 1.9, 1.94], "structure": {"cell_A": [[4.197, 0.0, 0.0], [-2.098, 3.635, 0.0], [0.0, 0.0, 38.4]], "symbols": "Sn Co Mn Co Sn Co Mn Co Sn Co Mn Co Sn Co Mn Co Co Co Co Co Co Co Co Co Co Co Co Co Co Co Co Co Co Co", "substrate_atoms": 16, "positions_from_the_learned_potential_A": [[2.1, 1.21, 6.8], [0.0, 2.42, 7.66], [0.0, 0.0, 8.52], [2.1, 1.21, 9.38], [0.0, 2.42, 10.23], [0.0, 0.0, 11.09], [2.1, 1.21, 11.95], [0.0, 2.42, 12.8], [0.0, 0.0, 13.66], [2.1, 1.21, 14.52], [-0.0, 2.42, 15.37], [0.0, 0.0, 16.23], [2.1, 1.21, 17.09], [-0.0, 2.42, 17.94], [0.0, 0.0, 18.8], [2.1, 1.21, 19.66], [1.4, 0.0, 31.6], [0.7, 1.21, 29.56], [1.4, 0.0, 27.52], [0.7, 1.21, 25.48], [1.4, 0.0, 23.44], [0.7, 1.21, 21.4], [3.5, 1.21, 31.6], [2.8, 2.43, 29.56], [3.5, 1.21, 27.52], [2.8, 2.43, 25.48], [3.5, 1.21, 23.44], [2.8, 2.43, 21.4], [1.4, 2.43, 31.6], [2.8, 0.0, 29.56], [1.4, 2.43, 27.52], [2.8, 0.0, 25.48], [1.4, 2.43, 23.44], [2.8, 0.0, 21.4]], "relaxed_positions_A": [[2.1, 1.21, 6.8], [0.0, 2.42, 7.66], [0.0, 0.0, 8.52], [2.1, 1.21, 9.38], [0.0, 2.42, 10.23], [0.0, 0.0, 11.09], [2.1, 1.21, 11.95], [0.0, 2.42, 12.8], [0.0, 0.0, 13.66], [2.1, 1.21, 14.53], [-0.0, 2.42, 15.39], [-0.0, 0.0, 16.26], [2.1, 1.21, 17.04], [-0.0, 2.42, 18.26], [-0.0, 0.0, 18.87], [2.1, 1.21, 19.53], [1.4, 0.0, 31.4], [0.7, 1.21, 29.36], [1.4, 0.0, 27.32], [0.69, 1.21, 25.33], [1.4, 0.02, 23.26], [0.63, 1.22, 21.26], [3.49, 1.21, 31.4], [2.8, 2.43, 29.36], [3.49, 1.21, 27.32], [2.8, 2.43, 25.33], [3.48, 1.21, 23.26], [2.83, 2.48, 21.26], [1.4, 2.43, 31.4], [2.8, 0.0, 29.36], [1.4, 2.43, 27.32], [2.8, -0.0, 25.32], [1.41, 2.42, 23.26], [2.82, -0.06, 21.26]], "largest_force_eV_per_A": 0.076}, "run_times": ["structure search with the learned potential PET-MAD and D3 (34 atoms): 66 s on 16 vCPUs (Intel Xeon).", "r²SCAN+rVV10 relaxation of a slab in our DFT code, 5 runs (16 to 34 atoms): 75 to 1,362 s each on 16 vCPUs (AMD EPYC, Intel Xeon).", "r²SCAN+rVV10 single point of a slab in our DFT code, 5 runs (16 to 34 atoms): 55 to 664 s each on 16 vCPUs (AMD EPYC, Intel Xeon)."]}